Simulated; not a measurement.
{"formula": "ScMgHf2N", "space_group": "P4/mmm", "property": "electric field gradients and quadrupole couplings", "method": {"name": "r²SCAN", "program": "dft", "known_error": "In our tests on 74 crystals, 83 quadrupole couplings of various elements lay typically 10% from the measured ones, and within 25% four times in five, though small ones can be far off."}, "notes": ["The gradients are for atoms at rest. Vzz is the tensor's principal value of largest size. A coupling is the size of eQVzz/h, for the isotope's tabulated quadrupole moment Q (Stone, IAEA, INDC(NDS)-0833, 2021).", "Spin–orbit coupling is left out, which can move the gradients at and beside Hf. In our tests it moved some heavy elements' by next to nothing, and Bi's in Bi₂Se₃ by over half."], "caution": "Some of these results are doubtful; see the notes after them.", "structure": {"cell": {"a": 4.447, "c": 4.491}, "sites": [["Sc", "1a", 0, 0, 0], ["Mg", "1c", 0.5, 0.5, 0], ["Hf", "2e", 0, 0.5, 0.5], ["N", "1b", 0, 0, 0.5]], "relaxed_in": "r²SCAN", "starting_structure": "a calculated one from the Alexandria database"}, "values": {"sites": {"Sc": {"Vzz_1e21_V_per_m2": -5.1, "asymmetry": 0.0, "Vzz_axis": "along c (towards a neighbouring N)", "isotope": "45Sc", "quadrupole_coupling_size_MHz": 27.1, "highest_NQR_line_MHz": 5.81}, "Mg": {"Vzz_1e21_V_per_m2": -0.09, "asymmetry": 0.0, "isotope": "25Mg", "quadrupole_coupling_size_MHz": 0.421, "highest_NQR_line_MHz": 0.126}, "Hf": {"Vzz_1e21_V_per_m2": -38.8, "asymmetry": 0.34, "isotope": "177Hf", "quadrupole_coupling_size_MHz": 3158, "highest_NQR_line_MHz": 669}, "N": {"Vzz_1e21_V_per_m2": 0.87, "asymmetry": 0.0, "isotope": "14N", "quadrupole_coupling_size_MHz": 0.431, "highest_NQR_line_MHz": 0.323}}}, "ground_state": {"method": "r²SCAN", "program": "dft", "energy_above_hull_meV_per_atom": 110, "magnetic_order": "none"}, "notes_on_the_results": {"notes": ["At Mg, Hf and N, a coarser mesh of k-points may change the gradient by up to a quarter, or by 0.04 × 10²¹ V/m² where it is small."]}, "run_times": {"this_property": ["r²SCAN single point with electric field gradients, 2 runs (5 atoms): 31 s (1,960 k-points) and 48 s (4,212 k-points) on 4 vCPUs (Intel Xeon)."]}}